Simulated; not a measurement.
{"formula": "Sr4Bi3", "space_group": "I-43d", "property": "optical response and colour of a metal", "method": {"name": "r²SCAN+rVV10", "program": "dft", "known_error": "In our tests on 21 metals, its reflectance near 633 nm missed the measured one by 4 percentage points in the median, but by 19 to 28 in copper, TiN and AuAl₂, and in an earlier test by 38 in VN."}, "notes": ["The spectrum is that of independent particles, without local fields or spin–orbit coupling. The free electrons' damping isn't calculated, but taken as 0.1 eV. The transitions between bands are smeared by 0.1 eV, and their lifetimes, which would smooth peaks and dips, are left out.", "A reflectance is a flat surface's at normal incidence, and the colour is that of its mirror reflection in daylight. They and ε are means over polarisations. The film is free-standing and has that mean ε, and the sunlight is AM1.5G. The sphere is far smaller than the wavelength, and a value for a range is a mean over photon energy. The dip is the lowest clear local minimum from 390 to 750 nm, and its place is only rough.", "The lowest plasmon is taken as the first energy at which ε₁ rises through zero with an ε₂ under 2, or under 5 if that zero is sharp. The strongest peak of energy loss can lie far higher. Over 8 eV ε₁ often grazes zero, so the plasmon can be many eV wide, and another zero could have counted. Its energy hasn't been tested against measurement.", "The remaining notes are on the crystal's structure and ground state.", "A real form can lie above another if it is made at high pressure or temperature. DFT can also misrank two forms, as r²SCAN puts rutile above anatase, and hcp Co above bcc."], "caution": "The crystal's structure or ground state is in some doubt; see the notes after the results.", "values": {"unscreened_plasma_energy_of_free_electrons_eV": 1.69, "lowest_plasmon_eV": 11.74, "interband_onset_eV": null, "reflectance_percent": {"450 nm": 39, "550 nm": 35, "633 nm": 26, "650 nm": 24}, "permittivity_at_633_nm": {"ε1": 9.5, "ε2": 0.32}, "dip_in_reflectance": {"wavelength_nm": 410, "reflectance_percent": 33}, "interband_ε2": {"0.5 eV": 39, "0.75 eV": 6.6, "1 eV": 6.4, "1.25 eV": 5.4, "1.5 eV": 2.0, "2 eV": 0.43, "3 eV": 8.5, "5 eV": 8.0}, "colour_CIELAB": {"L*": 65, "a*": -8, "b*": -6, "C*": 10}, "sunlight_absorbed_by_an_opaque_piece_percent": 68, "daylight_through_a_10_nm_film_percent": 51, "absorption_of_a_small_sphere_in_water_um2_per_um3": {"400 to 700 nm": 8.4, "700 to 1350 nm": 8.6}, "mean_interband_ε2_from_800_to_2500_nm": 8.5}, "structure": {"cell": {"a": 10.104}, "sites": [["Sr", "16c", 0.0731, 0.0731, 0.0731], ["Bi", "12a", 0.375, 0, 0.25]], "relaxed_in": "r²SCAN+rVV10", "starting_structure": "a measured one from the Crystallography Open Database"}, "ground_state": {"method": "r²SCAN+rVV10", "program": "dft", "energy_above_hull_meV_per_atom": 22, "magnetic_order": "none"}, "notes_on_the_results": {"notes": ["The mean ε₁ first rises through zero at 0.24 eV, but with an ε₂ of 50 that is too damped to count as a plasmon. The lowest zero that is sharp, or has little loss, is the plasmon at 11.74 eV.", "Up to 8 eV, the mean ε₂ of the transitions between bands has local peaks of 13 at 2.6 eV and 12 at 4.4 eV. It is already over 1 at 0.3 eV, the lowest energy that is looked at, so no onset is given. But it falls under 1 higher up. Counting only energies below 5 eV, it stays there longest from 1.63 eV, and that stretch ends at 2.05 eV. A clear window, in which it stays under 1 just above the plasmon, is looked for only where the plasmon lies under 5 eV.", "Between 0.5 and 5 eV, a small sphere of it in water absorbs with its most prominent peak at 1.29 eV, where its cross-section for each volume is 15 μm² per μm³ and ε is 0.99 + 4.7i. By 5 eV that cross-section has risen further, to 64. The sphere's plasmon needs ε₁ near −3.5 and a small ε₂.", "The remaining notes are on the crystal's structure and ground state.", "The crystal lies 22 meV per atom above another structure of this formula, one built by analogy with a form of Sr₄As₃, in space group Pbam.", "Spin–orbit coupling takes the ground state's density of states at the Fermi level from 0.81 to 0.40 per eV per atom. So large a change may come from a sharp peak, and is then unreliable."]}, "run_times": {"this_property": ["r²SCAN+rVV10 single point with independent-particle optics (14 atoms, 5×5×5 k-mesh, 176 empty bands): 18 min on 4 vCPUs (AMD EPYC)."]}}